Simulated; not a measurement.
{"formula": "Ba3SnO4", "space_group": "Pmn2_1", "property": "second-order optical susceptibility", "method": {"name": "r²SCAN perturbation theory to third order, for the electrons at low frequency with the ions held", "program": "The DFT code, with our own scripts for the figures over directions", "known_error": "In our tests on 17 crystals with gaps over 1.5 eV in r²SCAN, a main entry was typically 15% from the one measured with infrared light and at worst 3 times it, in NaNO₂, and small entries were far rougher."}, "notes": ["The response has local fields but no excitons, and keeps r²SCAN's own gap, which is about 2.5 eV on its k-mesh, though a mesh can miss the band edges.", "d is half of χ⁽²⁾, in Voigt's notation with x, y and z along a, b and c. Symmetry, and Kleinman's at low frequency, gives the entries that aren't listed, and all change sign in the inverted crystal.", "A powder's d is Kurtz and Perry's root mean square over orientations, which ignores phase matching. The largest d is a size, without its sign.", "Miller's ratio is the powder's d over the cube of the mean linear susceptibility.", "Where a cation has a lone pair, as Pb, Bi and Sn can, r²SCAN can greatly overstate the polar distortion, as it did in PbTiO₃ and Sn₂P₂S₆.", "The values leave out spin–orbit coupling.", "The remaining notes are on the crystal's structure and ground state.", "The gap in r²SCAN is typically 20 to 30% too narrow, by our tests."], "caution": "Some of these results are doubtful; see the notes after them.", "structure": {"cell": {"a": 10.451, "b": 5.561, "c": 5.574}, "sites": [["Ba", "2a", 0, 0.2431, 0], ["Ba", "4b", 0.2506, 0.7486, 0.0081], ["Sn", "2a", 0, 0.7514, 0.5087], ["O", "2a", 0, 0.1163, 0.4806], ["O", "2a", 0, 0.7357, 0.8742], ["O", "4b", 0.2491, 0.2394, 0.022]], "relaxed_in": "r²SCAN", "starting_structure": "a calculated one from the Alexandria database"}, "values": {"powder_d_pm_per_V": 1.92, "largest_d_with_pump_and_harmonic_polarised_alike_pm_per_V": 2.9, "light_polarised_for_that_d": "at θ = 58° from z and φ = 0° from x", "d_pm_per_V": {"d31": 2.77, "d33": -1.78, "d32": 0.95}, "refractive_indices_for_light_polarised": {"along a": 2.228, "along b": 2.093, "along c": 2.092}, "miller_ratio_pm_per_V": 0.042}, "ground_state": {"method": "r²SCAN", "program": "dft", "energy_above_hull_meV_per_atom": 74, "magnetic_order": "none"}, "notes_on_the_results": {"notes": ["A vibration at Γ is imaginary, at 136i cm⁻¹, so in r²SCAN the crystal would distort, unless zero-point motion or heat holds it. The values are for the structure as it stands.", "The remaining notes are on the crystal's structure and ground state.", "The crystal's relaxation moved far from the starting structure."]}, "run_times": {"this_property": ["r²SCAN DFPT Raman tensors and χ⁽²⁾ with their ground state (16 atoms, 18 k-points, 196-point k-mesh for the density and further k-points of its own for the field's response): 3.4 min on 16 vCPUs (AMD EPYC)."]}}